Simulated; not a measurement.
{"formula": "TiPd2Zn", "space_group": "Pmmn", "property": "Bader charges", "method": {"name": "r²SCAN, with Bader's analysis of the density", "program": "our DFT code", "known_error": "In our tests on over 100 crystals, our DFT code's and VASP's mean charges of an element differed by 0.01 e in the median, and by about 0.3 e at most, in perchlorates, where our DFT code's match a calculation with all the electrons."}, "notes": ["A Bader charge is not an oxidation state: in a salt it's usually smaller, and in an alloy it also counts how the atoms share the space.", "Our own script averages the atoms' charges, and gives any maximum of the density on a bond between two like atoms of a non-metal or metalloid to those atoms.", "Electrons between the atoms, as in an electride, count as an atom's unless the density has a maximum there."], "caution": "The crystal's structure or ground state is in some doubt; see the notes after the results.", "structure": {"origin_choice": 2, "cell": {"a": 4.535, "b": 5.577, "c": 4.612}, "sites": [["Ti", "2a", 0.25, 0.25, 0.1752], ["Pd", "4e", 0.25, 0.5005, 0.6892], ["Zn", "2b", 0.25, 0.75, 0.1943]], "relaxed_in": "r²SCAN", "starting_structure": "a calculated one from the Alexandria database"}, "values": {"mean_charges_e": {"Ti": 1.51, "Pd": -0.83, "Zn": 0.16}, "mean_basin_volumes_Å3": {"Ti": 9.8, "Pd": 18.0, "Zn": 12.5}}, "ground_state": {"method": "r²SCAN", "program": "our DFT code", "energy_above_hull_meV_per_atom": 9, "magnetic_order": "none"}, "notes_on_the_results": {"notes": ["The remaining notes are on the crystal's structure and ground state.", "The crystal lies 9 meV per atom above another structure of this formula, one from Alexandria in space group I4/mmm."]}, "run_times": {"this_property": ["Our DFT code, r²SCAN single point with Bader charges (8 atoms, 784 k-points): 33 s on 4 vCPUs (AMD EPYC)."]}}